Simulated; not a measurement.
{"formula": "Lu(SeO3)F", "space_group": "P2_1/m", "property": "band gap under pressure", "method": {"name": "r²SCAN, from cells of slightly less and more volume with the shape and atoms relaxed, at 0 K", "program": "dft", "known_error": "In our tests of r²SCAN on nine mostly stiff crystals without moments, the gap's dE/d ln V was on average 1.0 eV from the measured one and its dE/dP 7 meV per GPa, though a soft crystal's error per GPa can be many times that."}, "notes": ["The remaining notes are on the crystal's structure and ground state.", "The gap in r²SCAN is typically 20 to 30% too narrow, by our tests."], "caution": "Some of these results are doubtful; see the notes after them.", "values": {"gap_slope_with_pressure_meV_per_GPa": -110, "gap_slope_with_log_volume_eV": 7.42, "least_direct_gap_slope_with_log_volume_eV": 6.32, "hydrostatic_bulk_modulus_GPa": 67.1}, "structure": {"cell": {"a": 4.304, "b": 6.89, "c": 6.485, "beta": 95.08}, "sites": [["Lu", "2e", 0.0382, 0.25, 0.129], ["Se", "2e", 0.8181, 0.25, 0.6472], ["O", "2e", 0.0809, 0.25, 0.4732], ["O", "4f", 0.0499, 0.5725, 0.1796], ["F", "2e", 0.5372, 0.25, 0.1368]], "relaxed_in": "r²SCAN", "starting_structure": "a calculated one from the Materials Project"}, "ground_state": {"method": "r²SCAN", "program": "dft", "energy_above_hull_meV_per_atom": 2, "band_gap_eV": 4.34, "magnetic_order": "none"}, "notes_on_the_results": {"notes": ["With 2% less and more volume (steps of 0.02 in ln V), and the shape and atoms relaxed, the pressure changes by +1.31 and −1.37 GPa, which is a bulk modulus of 67.1 GPa. Each 1% of volume changes a by 0.25%, b by 0.25% and c by 0.40%, and the angles too.", "The r²SCAN gap changes by −154 meV when squeezed and by +143 meV when stretched, so dE/d ln V is 7.42 eV and dE/dP is −110.5 meV per GPa.", "The least direct gap changes by −132 meV when squeezed and by +121 meV when stretched, so its dE/d ln V is 6.32 eV and its dE/dP is −94.2 meV per GPa.", "In this method a strain lowers the structure's energy, so it is mechanically unstable, and these results are for it with its symmetry kept."]}, "run_times": {"this_property": ["r²SCAN relaxation in a fixed cell, 9 runs (12 atoms, 216 k-points): from 9 s (2 steps) to 34 s (6 steps) on 16 vCPUs (AMD EPYC), summing to 3.2 min.", "r²SCAN single point with band energies, 3 runs (12 atoms, 48 k-points): from 24 s (bands at 71 k-points) to 25 s (bands at 77 k-points) on 4 vCPUs (AMD EPYC), summing to 74 s.", "Together these used 56 vCPU-minutes."]}}